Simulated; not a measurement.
{"formula": "AuSe2", "space_group": "Pma2", "property": "electric field gradients and quadrupole couplings", "method": {"name": "r²SCAN", "program": "dft", "known_error": "These runs use's own PAW data, which differ from the ground state's."}, "notes": ["The gradients are for atoms at rest. Vzz is the tensor's principal value of largest size. A coupling is the size of eQVzz/h, for the isotope's tabulated quadrupole moment Q (Stone, IAEA, INDC(NDS)-0833, 2021). A site's number counts its element's sites in the structure's order.", "Spin–orbit coupling is left out, which can move the gradients at and beside Au. In our tests it moved some heavy elements' by next to nothing, and Bi's in Bi₂Se₃ by over half."], "caution": "Some of these results are doubtful; see the notes after them.", "values": {"sites": {"Au1": {"Vzz_1e21_V_per_m2": -29.7, "asymmetry": 0.19, "Vzz_axis": "along b (towards a neighbouring Se)", "isotope": "197Au", "quadrupole_coupling_size_MHz": 392, "highest_NQR_line_MHz": 197}, "Au2": {"Vzz_1e21_V_per_m2": -32.1, "asymmetry": 0.11, "Vzz_axis": "along b (towards a neighbouring Se)", "isotope": "197Au", "quadrupole_coupling_size_MHz": 424, "highest_NQR_line_MHz": 213}, "Au3": {"Vzz_1e21_V_per_m2": 21.2, "asymmetry": 0.52, "Vzz_axis": "at 87° to its shortest bond (to Se)", "isotope": "197Au", "quadrupole_coupling_size_MHz": 280, "highest_NQR_line_MHz": 146}, "Se1": {"Vzz_1e21_V_per_m2": -19.3, "asymmetry": 0.29}, "Se2": {"Vzz_1e21_V_per_m2": -31.3, "asymmetry": 0.44}, "Se3": {"Vzz_1e21_V_per_m2": -25.8, "asymmetry": 0.79}, "Se4": {"Vzz_1e21_V_per_m2": -46.0, "asymmetry": 0.95}, "Se5": {"Vzz_1e21_V_per_m2": -41.9, "asymmetry": 0.99}}}, "structure": {"cell": {"a": 15.699, "b": 8.274, "c": 4.389}, "sites": [["Au", "2a", 0, 0, 0], ["Au", "2c", 0.25, 0.2894, 0.1711], ["Au", "4d", 0.1264, 0.6498, 0.5864], ["Se", "2c", 0.25, 0.5877, 0.2377], ["Se", "2c", 0.25, 0.9909, 0.1667], ["Se", "4d", 0.0059, 0.7012, 0.9535], ["Se", "4d", 0.1186, 0.3492, 0.6431], ["Se", "4d", 0.1292, 0.9493, 0.5111]], "relaxed_in": "r²SCAN", "starting_structure": "a guess, made by putting other elements into another crystal's structure, and relaxing or resizing it with learned potentials"}, "ground_state": {"method": "r²SCAN", "program": "dft", "energy_above_hull_meV_per_atom": 34, "magnetic_order": "none"}, "notes_on_the_results": {"notes": ["By Löwdin's projections in the DFT code, Au1's d orbitals hold 9.66 electrons, and dxy + dx²−y² − (dxz + dyz)/2 − dz² is +0.17, with z along the axis of Vzz; Au2's d orbitals hold 9.66 electrons, and dxy + dx²−y² − (dxz + dyz)/2 − dz² is +0.18, with z along the axis of Vzz; Au3's d orbitals hold 9.48 electrons, and dxy + dx²−y² − (dxz + dyz)/2 − dz² is −0.35, with z along the axis of Vzz. These counts move charge from anions to cations, so they compare only between sites with like neighbours, and to about 0.03 electron. A positive imbalance makes Vzz more positive, but uneven p orbitals, which aren't counted, often outweigh it.", "The gradient at Au1, Au2 and Au3 is less sure than the known error says. Those of linear gold(I) were 11 to 38% too small, and those of square-planar gold(III) up to 1.9 mm/s off, most of all where the measured one is near zero.", "At Se1, Se2, Se3, Se4 and Se5, a coarser mesh of k-points may change the gradient by up to a quarter, or by 0.04 × 10²¹ V/m² where it is small.", "Where the asymmetry is near 1, Vzz's sign and axis say little."]}, "run_times": {"this_property": ["r²SCAN single point with electric field gradients (24 atoms, 330 k-points): 97 s on 16 vCPUs (Intel Xeon).", "r²SCAN single point with electric field gradients on a coarser k-mesh as a check (24 atoms, 180 k-points): 3.3 min on 4 vCPUs (Intel Xeon).", "r²SCAN single point (24 atoms, 180 k-points): 1.8 min on 16 vCPUs (Intel Xeon).", "Together these used 68 vCPU-minutes."]}}